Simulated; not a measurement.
{"formula": "CsTl2HgBr6", "space_group": "Cm", "property": "plasma frequency and Fermi velocity", "method": {"name": "r²SCAN+rVV10", "program": "The DFT code and BoltzTraP2 26.3.1", "known_error": "In our tests on 28 metals, its plasma frequencies missed the measured ones by 13% in the median and were mostly too high, most of all in the magnets Fe and FeSn, at 1.7 and 2.6 times the measured."}, "notes": ["BoltzTraP2 interpolated the bands from 433 irreducible k-points. The sums over the Fermi surface are at 300 K, without spin–orbit coupling. The plasma frequency is Drude's, unscreened. All electrons are taken to have one mean free path λ, which isn't calculated. Correlations that make electrons heavier are left out."], "caution": "Some of these results are doubtful; see the notes after them.", "values": {"plasma_frequency_eV": 2.32, "rms_fermi_velocity_1e5_m_per_s": 6.53, "resistivity_times_mean_free_path_1e-16_ohm_m2": 59.8, "lowest_plasma_frequency_eV": 0.3, "highest_plasma_frequency_eV": 3.91, "resistivity_times_mean_free_path_along_best_axis_1e-16_ohm_m2": 21.0, "resistivity_times_mean_free_path_along_worst_axis_1e-16_ohm_m2": null}, "structure": {"cell": {"a": 11.354, "b": 10.493, "c": 7.846, "beta": 129.66}, "sites": [["Cs", "2a", 0, 0, 0], ["Tl", "4b", 0.0172, 0.2924, 0.5495], ["Hg", "2a", 0.3192, 0, 0.8248], ["Br", "2a", 0.0216, 0, 0.4794], ["Br", "2a", 0.5762, 0, 0.9101], ["Br", "4b", 0.2588, 0.2819, 0.516], ["Br", "4b", 0.2904, 0.1937, 0.0308]], "relaxed_in": "r²SCAN+rVV10", "starting_structure": "a calculated one from the Alexandria database"}, "ground_state": {"method": "r²SCAN+rVV10", "program": "dft", "energy_above_hull_meV_per_atom": 100, "magnetic_order": "none"}, "notes_on_the_results": {"notes": ["The plasma frequency is 3.91 eV along a, 0.88 normal to the ab plane and 0.30 along b, with a root mean square of 2.32. On their own k-mesh, these sums have 0.17 states per eV and atom at the Fermi level.", "The resistivity times λ is 21.0 × 10⁻¹⁶ Ω m² along a, 433 normal to the ab plane and 3500 along b, with a harmonic mean of 59.8. A product of over 999 isn't given as a value, since it is only rough, and the k-mesh's noise can make it far too low.", "Its free electrons move almost only along one direction. Such a metal often opens a gap by a Peierls distortion, which needs a larger cell or less symmetry than the relaxation allows.", "The remaining notes are on the crystal's structure and ground state.", "The crystal's relaxation moved far from the starting structure."]}, "run_times": {"this_property": ["r²SCAN+rVV10 single point with band energies, 5 runs (10 atoms, 5×5×5 k-mesh): from 23 s (bands at 165 k-points) to 36 s (bands at 320 k-points) on 16 vCPUs (Intel Xeon), summing to 2.6 min.", "BoltzTraP2, band interpolation and Boltzmann transport, 3 runs (10 atoms, 2 bands): from 2 s (68 irreducible k-points) to 2 s (433 irreducible k-points) on 4 vCPUs (AMD EPYC), summing to 6 s.", "Together these used 41 vCPU-minutes."]}}